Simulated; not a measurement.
{"formula": "MgHg2Cd2Se5", "space_group": "I-4m2", "property": "relaxed structure and formation energy", "method": {"name": "r²SCAN+rVV10", "program": "dft", "known_error": "On compounds with a large volume per atom in our tests, it missed measured formation enthalpies by 0.06 eV per atom and volumes by 1.7% on average. Its competing phases and elements may have used one too. Put on one zero, their energies agreed within 0.13 meV per atom in nine of ten, but about one magnetic run in fifty ended in another state."}, "notes": ["A learned potential took the relaxation's first steps, and DFT finished it. No distortion of lower symmetry was looked for, except any that an order of spins or orbitals brings, so the crystal may be unstable against one.", "The values with spin–orbit coupling rest on a further run, with no atom moved. All the others leave it out.", "The hull is built from a list of measured and predicted phases of these elements, in the same method. Most of those were relaxed by a learned potential and then loosely by DFT, which in a few left the potential's cell as it was.", "A label such as Se1 counts that element's sites, in the structure's order.", "Our list of phases has no other structure of this formula, so none was compared.", "Without spin–orbit coupling, a narrow gap in r²SCAN+rVV10 of a compound of Sb, Te, Hg or Tl can be too wide as well as too narrow."], "caution": "Some of these results are doubtful; see the notes after them.", "structure": {"cell": {"a": 4.307, "c": 30.334}, "sites": [["Mg", "2a", 0, 0, 0], ["Hg", "4e", 0, 0, 0.1987], ["Cd", "4e", 0, 0, 0.403], ["Se", "2c", 0, 0.5, 0.25], ["Se", "4f", 0, 0.5, 0.0463], ["Se", "4f", 0, 0.5, 0.6473]], "relaxed_in": "r²SCAN+rVV10", "before_relaxation": {"source": "a calculated one, made by putting other elements into a structure from the Materials Project or the Crystallography Open Database and relaxing it with the learned potential PET-OMat", "space_group": "I-4m2", "cell": {"a": 4.387, "c": 30.815}, "sites": [["Mg", "2a", 0, 0, 0], ["Hg", "4e", 0, 0, 0.1984], ["Cd", "4e", 0, 0, 0.4035], ["Se", "2c", 0, 0.5, 0.25], ["Se", "4f", 0, 0.5, 0.0459], ["Se", "4f", 0, 0.5, 0.6467]]}}, "values": {"formation_energy_eV_per_atom": -0.668, "energy_above_hull_meV_per_atom": 19, "cohesive_energy_eV_per_atom": 2.61, "band_gap_eV": 0.5, "gap_is_direct": true, "least_direct_gap_eV": 0.5, "density_g_per_cm3": 6.17, "volume_Å3_per_atom": 28.14, "magnetic_order": "none", "formation_energy_with_spin_orbit_eV_per_atom": -0.672, "band_gap_with_spin_orbit_eV": 0.41, "least_direct_gap_with_spin_orbit_eV": 0.41, "dimensions_of_bonding": 3, "is_polar": false, "nearest_neighbours_Å": {"Mg–Se": 2.57, "Cd–Se": 2.64, "Hg–Se": 2.66}, "neighbours": {"Mg": "4 Se at 2.57 Å [MgSe₄ tetrahedron, angles 107 to 114°]", "Hg": "4 Se at 2.66 Å [HgSe₄ tetrahedron]", "Cd": "4 Se (2 at 2.64 and 2 at 2.65 Å) [CdSe₄ tetrahedron]", "Se1": "4 Hg at 2.66 Å", "Se2": "2 Mg at 2.57 Å and 2 Cd at 2.65 Å", "Se3": "2 Cd at 2.64 Å and 2 Hg at 2.66 Å"}, "lowest_mixture_of_other_formulas": [{"formula": "CdSe", "space_group": "P6_3mc", "share_of_atoms": 0.4, "formation_energy_eV_per_atom": -0.726, "structure_is_from": "the Materials Project"}, {"formula": "HgSe", "space_group": "P3_221", "share_of_atoms": 0.4, "formation_energy_eV_per_atom": -0.254, "structure_is_from": "the Materials Project"}, {"formula": "MgSe", "space_group": "Fm-3m", "share_of_atoms": 0.2, "formation_energy_eV_per_atom": -1.473, "structure_is_from": "the Materials Project"}], "energy_above_that_mixture_meV_per_atom": 19}, "notes_on_the_results": {"notes": ["With a gap as narrow as this crystal's, r²SCAN+rVV10 can put the wrong valley lowest, as it does in Ge.", "Through its 4 Se, Mg shares corners with 4 Mg (Mg–Se–Mg 114°) and 8 Cd. Through its 4 Se, Hg shares corners with 8 Hg (Hg–Se–Hg 108 to 110°) and 4 Cd. Through its 4 Se, Cd shares corners with 4 Mg, 4 Hg and 4 Cd (Cd–Se–Cd 109°).", "The formation energy is relative to hcp Mg, solid Hg, hcp Cd and trigonal Se.", "The HgSe in the mixture lies 24 meV per atom below its usual form, which is in space group F-43m (COD 9000047).", "No moments survive from a start with parallel spins.", "The band gap is direct, at Γ."]}, "run_times": {"relaxation_and_ground_state": ["The learned potential PET-MAD, first guess at the structure, which DFT may not use (10 atoms): 9 s on 4 vCPUs (Intel Xeon).", "r²SCAN+rVV10 single point, 4 runs (10 atoms): from 12 s (49 k-points) to 27 s (200 k-points) on 4 vCPUs (AMD EPYC), summing to 78 s.", "r²SCAN+rVV10 relaxation (10 atoms, 81 k-points, 5 steps): 13 s on 16 vCPUs (AMD EPYC).", "r²SCAN+rVV10 single point with band energies (10 atoms, 81 k-points, bands at 62 k-points): 13 s on 16 vCPUs (AMD EPYC).", "r²SCAN+rVV10 single point with band energies (10 atoms, 81 k-points, bands at 7 k-points): 17 s on 4 vCPUs (AMD EPYC).", "r²SCAN+rVV10+SOC single point with band energies (10 atoms, 49 k-points, bands at 7 k-points): 15 s on 16 vCPUs (AMD EPYC).", "Together these used 18 vCPU-minutes."]}}